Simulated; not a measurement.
{"formula": "Ti2PdPtCu2In2", "space_group": "P-4m2", "property": "optical response and colour of a metal", "method": {"name": "r²SCAN", "program": "dft", "known_error": "In our tests on 21 metals, its reflectance near 633 nm missed the measured one by 4 percentage points in the median, but by 19 to 28 in copper, TiN and AuAl₂, and in an earlier test by 38 in VN."}, "notes": ["The spectrum is that of independent particles, without local fields or spin–orbit coupling. The free electrons' damping isn't calculated, but taken as 0.1 eV. The transitions between bands are smeared by 0.1 eV, and their lifetimes, which would smooth peaks and dips, are left out.", "A reflectance is a flat surface's at normal incidence, and the colour is that of its mirror reflection in daylight. They and ε are means over polarisations. The film is free-standing and has that mean ε, and the sunlight is AM1.5G. The sphere is far smaller than the wavelength, and a value for a range is a mean over photon energy. The dip is the lowest clear local minimum from 390 to 750 nm, and its place is only rough.", "r²SCAN puts the filled d bands of Cu too high, so any transitions from them begin too low, in a true metal by some tenths of an eV.", "The lowest plasmon is taken as the first energy at which ε₁ rises through zero with an ε₂ under 2, or under 5 if that zero is sharp. The strongest peak of energy loss can lie far higher. Over 8 eV ε₁ often grazes zero, so the plasmon can be many eV wide, and another zero could have counted. Its energy hasn't been tested against measurement."], "structure": {"cell": {"a": 4.461, "c": 6.337}, "sites": [["Ti", "2g", 0, 0.5, 0.2555], ["Pd", "1a", 0, 0, 0], ["Pt", "1c", 0.5, 0.5, 0.5], ["Cu", "1b", 0.5, 0.5, 0], ["Cu", "1d", 0, 0, 0.5], ["In", "2g", 0, 0.5, 0.7559]], "relaxed_in": "r²SCAN", "starting_structure": "a calculated one from the Open Quantum Materials Database"}, "values": {"unscreened_plasma_energy_of_free_electrons_eV": 2.83, "least_unscreened_plasma_energy_over_polarisations_eV": 2.74, "polarisation_of_plasmon_and_onset": "none, as they are those of the mean ε", "lowest_plasmon_eV": 13.34, "interband_onset_eV": null, "reflectance_percent": {"450 nm": 42, "550 nm": 42, "633 nm": 44, "650 nm": 45}, "permittivity_at_633_nm": {"ε1": 3.4, "ε2": 14}, "dip_in_reflectance": {"wavelength_nm": 510, "reflectance_percent": 41}, "interband_ε2": {"0.5 eV": 2.6, "0.75 eV": 22, "1 eV": 48, "1.25 eV": 39, "1.5 eV": 22, "2 eV": 13, "3 eV": 15, "5 eV": 11}, "colour_CIELAB": {"L*": 71, "a*": 2, "b*": -1, "C*": 2}, "sunlight_absorbed_by_an_opaque_piece_percent": 49, "daylight_through_a_10_nm_film_percent": 32, "width_of_hyperbolic_range_eV": 0.0, "absorption_of_a_small_sphere_in_water_um2_per_um3": {"400 to 700 nm": 12, "700 to 1350 nm": 5.2}, "mean_interband_ε2_from_800_to_2500_nm": 30}, "ground_state": {"method": "r²SCAN", "program": "dft", "energy_above_hull_meV_per_atom": 33, "magnetic_order": "none"}, "notes_on_the_results": {"notes": ["The free electrons' plasma energy is 2.83 eV (2.9 across c and 2.7 along c). The mean ε₁ first rises through zero at 0.47 eV, but with an ε₂ of 10 that is too damped to count as a plasmon. The lowest zero that is sharp, or has little loss, is the plasmon at 13.34 eV.", "Up to 8 eV, the mean ε₂ of the transitions between bands has local peaks of 49 at 1.0 eV and 19 at 4.0 eV. It is already over 1 at 0.3 eV, the lowest energy that is looked at, so no onset is given. A clear window, in which it stays under 1 just above the plasmon, is looked for only where the plasmon lies under 5 eV.", "The absorption of a small sphere of it in water has no strong, clear peak between 0.5 and 5 eV, but rises to 47 μm² per μm³ by 5 eV. The sphere's plasmon needs ε₁ near −3.5 and a small ε₂."]}, "run_times": {"this_property": ["r²SCAN single point with independent-particle optics (8 atoms, 490 k-points, 245-point k-mesh for the optics, 123 bands, k·p interpolation between the k-points): 76 s on 4 vCPUs (AMD EPYC)."]}}